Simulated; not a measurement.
{"material": "Pt on c-BN(001)", "family": "contacts to nitride semiconductors", "design": {"semiconductor": "c-BN", "face": "(001)", "contact": "Pt"}, "name": "Pt on c-BN(001)", "semiconductor": "c-BN", "semiconductor_face": "(001)", "contact": "Pt", "contact_structure": "fcc", "contact_space_group": "Fm-3m", "spin": "none, so any magnetic order is left out", "terminating_element": null, "segregated_element": null, "method": "Periodic cells of alternating semiconductor and contact, each with two interfaces and its own orientation of the contact, which takes the strain. The learned potential PET-MAD chose each cell's endings and arrangement. Our DFT code then relaxed all but the semiconductor's middle in r²SCAN (PAW, 480 eV). A barrier joins r²SCAN's Fermi level to the bulk's HSE06 band edges through the electrostatic potential in that middle, with spin–orbit coupling in the valence edge. It and the interface energy are means of the cell's two interfaces. The interface energy is against the bulk semiconductor and the strained contact, whose strain energy is the learned potential's, at the chemical potentials given, which are in the middle of any range that is left free, and against the pure element for any added atoms. That with no reservoir has each cell at the potentials that favour it least, of those that the two crystals allow. A relaxation has settled once its forces are under 0.12 eV/Å and the next step promises under 0.03 eV, or once they are under 0.35 eV/Å and two steps have gained under 0.03 eV.", "check_against_measurements": {"summary": "This method failed its comparison with measurements on such contacts. Against published electron barriers of 13 contacts on GaN and AlN, it was 1.16 eV off (root mean square), though studies of n-type and p-type layers differ by more than that among themselves. Within one study, the difference between two contacts was 1.00 eV off, which is worse than the 0.42 eV of predicting none. AlGaN₂, BN, most compounds and interface energies are unchecked. That comparison came before the search was made to favour stoichiometric faces, and a rerun of most of its cases was still worse than predicting none. The calculated gaps of GaN and AlN are 3.15 and 5.61 eV, against a measured 3.43 (Liu et al., MRS Proceedings) and 6.02 (Physical Review B 82, 075208, 2010). So these values are this method's, and aren't known to be a real contact's.", "properties": {}}, "notes": ["with one cell, the barrier is that of the arrangement found, and another search could give a different one", "every interface is clean and at 0 K; the search lets the outer 3 to 4 Å of each crystal mix, which for a reactive metal can take up most or all of the contact, as that may be only 11 Å thick", "the search is short and can miss the lowest arrangement, and the barriers have no image lowering or band bending", "the k-mesh is shifted to leave out the zone's centre, so states at a band's very edge aren't sampled; a negative barrier means that the Fermi level lies in the band, and its size is rough", "VASP supplied the band edges' small steps from the k-mesh to the true extrema, and the spin–orbit shift", "in choosing the cells, any more or less N than a stoichiometric face has was priced at whichever end of the semiconductor's range of chemical potentials favours it least"], "electron_barrier_eV": 3.32, "hole_barrier_eV": 2.46, "hse06_band_gap_eV": 5.78, "interface_energy_J_per_m2": 3.53, "interface_energy_with_no_reservoir_J_per_m2": 3.53, "values_are": "means over the cells", "cells_without_a_result": 0, "barrier_standard_error_eV": 0.27, "barrier_standard_error_is": "from the 0.27 eV by which such a contact's cells usually scatter", "chemical_potentials_against_the_elements_eV": {"B": -1.32, "N": -1.32, "Pt": 0.0}, "cells": [{"contact_face": "(311)", "contact_strains_percent": [5.9, -4.2], "area_angstrom2": 39.2, "formula": "B51N51Pt33", "electron_barrier_eV": 3.32, "hole_barrier_eV": 2.46, "interface_energy_J_per_m2": 3.53, "k_mesh": [6, 4, 1], "largest_force_eV_per_angstrom": 0.311, "relaxation_settled": true, "thickest_mixed_layer_angstrom": 0.0, "contact_atoms": 33, "contact_atoms_over_3.6_angstrom_from_the_semiconductors": 21, "structure_from_the_learned_potential": {"lattice_angstrom": [[-5.11, 0.0, 0.0], [-2.555, -7.665, 0.0], [-0.443, -2.688, 28.755]], "species": ["Pt", "Pt", "Pt", "Pt", "Pt", "Pt", "Pt", "Pt", "Pt", "B", "B", "B", "N", "N", "N", "N", "N", "N", "B", "B", "B", "B", "B", "B", "N", "N", "N", "N", "N", "N", "B", "B", "B", "B", "B", "B", "N", "N", "N", "N", "N", "N", "B", "B", "B", "B", "B", "B", "N", "N", "N", "N", "N", "N", "B", "B", "B", "B", "B", "B", "N", "N", "N", "N", "N", "N", "B", "B", "B", "B", "B", "B", "N", "N", "N", "N", "N", "N", "B", "B", "B", "B", "B", "B", "N", "N", "N", "N", "N", "N", "B", "B", "B", "B", "B", "B", "N", "N", "N", "N", "N", "N", "B", "B", "B", "B", "B", "B", "N", "N", "N", "Pt", "Pt", "Pt", "Pt", "Pt", "Pt", "Pt", "Pt", "Pt", "Pt", "Pt", "Pt", "Pt", "Pt", "Pt", "Pt", "Pt", "Pt", "Pt", "Pt", "Pt", "Pt", "Pt", "Pt"], "cartesian_positions_angstrom": [[-4.258, -6.094, -10.462], [-5.218, -3.631, -10.263], [-0.729, -1.006, -10.223], [-2.738, -2.768, -9.172], [-3.098, -0.148, -9.098], [-2.086, -5.357, -9.1], [-4.802, -5.163, -7.871], [-5.313, -2.53, -7.844], [-2.856, -7.566, -7.804], [-2.382, -2.57, -7.167], [-2.428, -0.05, -7.144], [-2.676, -5.073, -7.134], [-2.548, -1.32, -6.325], [-2.536, -3.809, -6.321], [-5.093, -6.5, -6.293], [-5.088, -3.856, -6.294], [-5.148, -1.253, -6.275], [-2.573, -6.266, -6.257], [-3.848, -1.274, -5.441], [-6.384, -6.387, -5.43], [-6.362, -3.861, -5.42], [-3.83, -3.811, -5.416], [-1.27, -1.287, -5.383], [-3.836, -6.383, -5.38], [-3.839, -0.002, -4.52], [-3.836, -2.549, -4.515], [-6.381, -5.115, -4.513], [-1.272, -2.571, -4.508], [-3.842, -5.101, -4.502], [-1.277, -0.004, -4.493], [-5.112, -5.107, -3.604], [-5.11, -2.556, -3.602], [-2.553, -5.104, -3.606], [-2.552, -2.559, -3.605], [-2.56, 0.0, -3.605], [0.002, -0.003, -3.602], [-5.11, -3.832, -2.71], [-5.11, -1.278, -2.71], [-2.555, -3.832, -2.71], [-2.555, -1.278, -2.71], [-5.11, -6.387, -2.71], [-2.555, -6.387, -2.71], [-3.832, -6.387, -1.807], [-3.832, -3.832, -1.807], [-6.387, -6.387, -1.807], [-1.278, -3.832, -1.807], [-1.278, -1.278, -1.807], [-3.832, -1.278, -1.807], [-3.832, -5.11, -0.903], [-3.832, -2.555, -0.903], [-6.387, -5.11, -0.903], [-1.278, -2.555, -0.903], [-1.278, 0.0, -0.903], [-3.832, 0.0, -0.903], [0.0, 0.0, 0.0], [-2.555, -5.11, 0.0], [-2.555, 0.0, 0.0], [-5.11, -5.11, 0.0], [-5.11, -2.555, 0.0], [-2.555, -2.555, 0.0], [-2.555, -6.387, 0.903], [-2.555, -3.832, 0.903], [-5.11, -6.387, 0.903], [-5.11, -3.832, 0.903], [-5.11, -1.278, 0.903], [-2.555, -1.278, 0.903], [-3.832, -1.278, 1.807], [-6.387, -6.387, 1.807], [-1.278, -1.278, 1.807], [-3.832, -6.387, 1.807], [-3.832, -3.832, 1.807], [-1.278, -3.832, 1.807], [-3.832, 0.0, 2.71], [-6.387, -5.11, 2.71], [-1.278, 0.0, 2.71], [-3.832, -5.11, 2.71], [-3.832, -2.555, 2.71], [-1.278, -2.555, 2.71], [-2.551, -2.551, 3.611], [-2.551, 0.004, 3.614], [-5.112, -2.553, 3.611], [-0.003, -0.006, 3.608], [-2.554, -5.108, 3.607], [-5.109, -5.112, 3.614], [-2.562, -6.392, 4.497], [-2.554, -3.828, 4.507], [-5.106, -6.389, 4.519], [-5.11, -1.281, 4.513], [-2.544, -1.274, 4.512], [-5.118, -3.829, 4.513], [-3.826, -1.276, 5.386], [-3.831, -3.837, 5.395], [-6.398, -6.385, 5.39], [-3.825, -6.398, 5.409], [-1.286, -3.824, 5.408], [-1.269, -1.277, 5.427], [-3.839, -0.0, 6.276], [-3.816, -2.552, 6.284], [-6.416, -5.086, 6.295], [-3.836, -5.138, 6.301], [-1.256, 0.001, 6.359], [-1.27, -2.555, 6.359], [-2.573, -5.095, 7.154], [-5.074, -0.018, 7.181], [-5.068, -2.643, 7.193], [-5.143, -5.125, 7.223], [-2.566, -2.463, 7.226], [-5.131, -7.64, 7.246], [-4.954, -3.868, 8.03], [-5.301, -6.368, 8.07], [-2.678, -1.23, 8.08], [-2.988, -3.868, 8.825], [-2.196, -6.374, 8.824], [-4.636, -1.316, 8.842], [-5.727, -3.64, 9.926], [-4.602, -6.215, 9.995], [-1.81, -1.179, 9.967], [-4.113, -0.202, 11.298], [-3.434, -2.819, 11.34], [-2.368, -5.302, 11.345], [-0.808, -2.145, 12.315], [-4.071, -7.228, 12.41], [-5.002, -4.698, 12.44], [-2.392, -3.947, 13.707], [-3.215, -1.384, 13.644], [-6.62, -6.5, 13.69], [-4.044, -5.81, 14.822], [-4.906, -3.25, 14.804], [-0.626, -0.712, 14.782], [-3.14, 0.034, 15.997], [-6.546, -5.079, 16.096], [-2.258, -2.546, 16.013], [-4.717, -1.819, 17.221], [-3.097, -6.933, 17.178], [-3.964, -4.377, 17.2]]}, "structure_relaxed_in_r2scan": {"lattice_angstrom": [[-5.11, 0.0, 0.0], [-2.555, -7.665, 0.0], [-0.506, -2.672, 28.742]], "species": ["Pt", "Pt", "Pt", "Pt", "Pt", "Pt", "Pt", "Pt", "Pt", "B", "B", "B", "N", "N", "N", "N", "N", "N", "B", "B", "B", "B", "B", "B", "N", "N", "N", "N", "N", "N", "B", "B", "B", "B", "B", "B", "N", "N", "N", "N", "N", "N", "B", "B", "B", "B", "B", "B", "N", "N", "N", "N", "N", "N", "B", "B", "B", "B", "B", "B", "N", "N", "N", "N", "N", "N", "B", "B", "B", "B", "B", "B", "N", "N", "N", "N", "N", "N", "B", "B", "B", "B", "B", "B", "N", "N", "N", "N", "N", "N", "B", "B", "B", "B", "B", "B", "N", "N", "N", "N", "N", "N", "B", "B", "B", "B", "B", "B", "N", "N", "N", "Pt", "Pt", "Pt", "Pt", "Pt", "Pt", "Pt", "Pt", "Pt", "Pt", "Pt", "Pt", "Pt", "Pt", "Pt", "Pt", "Pt", "Pt", "Pt", "Pt", "Pt", "Pt", "Pt", "Pt"], "cartesian_positions_angstrom": [[-4.236, -6.099, -10.472], [-5.2, -3.65, -10.247], [-0.689, -1.023, -10.227], [-2.732, -2.759, -9.182], [-3.077, -0.134, -9.12], [-2.104, -5.369, -9.106], [-4.823, -5.167, -7.869], [-5.304, -2.535, -7.833], [-2.834, -7.574, -7.8], [-2.392, -2.566, -7.182], [-2.419, -0.056, -7.163], [-2.672, -5.083, -7.147], [-2.55, -1.316, -6.325], [-2.538, -3.813, -6.328], [-5.088, -6.504, -6.305], [-5.089, -3.862, -6.315], [-5.148, -1.252, -6.287], [-2.569, -6.273, -6.262], [-3.847, -1.276, -5.448], [-6.382, -6.391, -5.443], [-6.363, -3.857, -5.432], [-3.834, -3.811, -5.428], [-1.275, -1.281, -5.396], [-3.836, -6.382, -5.393], [-3.831, -0.002, -4.524], [-3.84, -2.548, -4.521], [-6.37, -5.118, -4.514], [-1.272, -2.566, -4.514], [-3.837, -5.098, -4.503], [-1.278, -0.001, -4.496], [-5.105, -5.105, -3.606], [-5.11, -2.558, -3.616], [-2.549, -5.111, -3.615], [-2.556, -2.554, -3.622], [-2.555, -0.002, -3.612], [0.002, 0.0, -3.615], [-5.11, -3.832, -2.71], [-5.11, -1.278, -2.71], [-2.555, -3.832, -2.71], [-2.555, -1.278, -2.71], [-5.11, -6.387, -2.71], [-2.555, -6.387, -2.71], [-3.832, -6.387, -1.807], [-3.832, -3.832, -1.807], [-6.387, -6.387, -1.807], [-1.278, -3.832, -1.807], [-1.278, -1.278, -1.807], [-3.832, -1.278, -1.807], [-3.832, -5.11, -0.903], [-3.832, -2.555, -0.903], [-6.387, -5.11, -0.903], [-1.278, -2.555, -0.903], [-1.278, 0.0, -0.903], [-3.832, 0.0, -0.903], [0.0, 0.0, 0.0], [-2.555, -5.11, 0.0], [-2.555, 0.0, 0.0], [-5.11, -5.11, 0.0], [-5.11, -2.555, 0.0], [-2.555, -2.555, 0.0], [-2.555, -6.387, 0.903], [-2.555, -3.832, 0.903], [-5.11, -6.387, 0.903], [-5.11, -3.832, 0.903], [-5.11, -1.278, 0.903], [-2.555, -1.278, 0.903], [-3.832, -1.278, 1.807], [-6.387, -6.387, 1.807], [-1.278, -1.278, 1.807], [-3.832, -6.387, 1.807], [-3.832, -3.832, 1.807], [-1.278, -3.832, 1.807], [-3.832, 0.0, 2.71], [-6.387, -5.11, 2.71], [-1.278, 0.0, 2.71], [-3.832, -5.11, 2.71], [-3.832, -2.555, 2.71], [-1.278, -2.555, 2.71], [-2.554, -2.551, 3.616], [-2.555, 0.006, 3.616], [-5.11, -2.56, 3.617], [-0.001, -0.006, 3.611], [-2.556, -5.111, 3.61], [-5.11, -5.112, 3.615], [-2.562, -6.392, 4.504], [-2.553, -3.831, 4.507], [-5.112, -6.387, 4.522], [-5.119, -1.282, 4.516], [-2.551, -1.271, 4.518], [-5.108, -3.837, 4.52], [-3.834, -1.281, 5.404], [-3.825, -3.834, 5.41], [-6.399, -6.392, 5.403], [-3.832, -6.399, 5.421], [-1.284, -3.823, 5.426], [-1.278, -1.275, 5.443], [-3.828, 0.0, 6.288], [-3.82, -2.555, 6.292], [-6.417, -5.092, 6.31], [-3.854, -5.142, 6.307], [-1.265, -0.002, 6.37], [-1.271, -2.546, 6.369], [-2.588, -5.108, 7.162], [-5.073, -0.029, 7.188], [-5.066, -2.632, 7.21], [-5.15, -5.132, 7.254], [-2.571, -2.474, 7.238], [-5.135, -7.639, 7.276], [-4.978, -3.862, 8.053], [-5.315, -6.372, 8.107], [-2.669, -1.238, 8.094], [-3.001, -3.873, 8.83], [-2.21, -6.38, 8.817], [-4.622, -1.314, 8.868], [-5.733, -3.673, 9.946], [-4.596, -6.251, 10.015], [-1.814, -1.22, 9.977], [-4.118, -0.182, 11.318], [-3.458, -2.816, 11.366], [-2.406, -5.299, 11.362], [-0.817, -2.113, 12.341], [-4.106, -7.2, 12.466], [-5.03, -4.677, 12.465], [-2.381, -3.921, 13.705], [-3.226, -1.368, 13.668], [-6.626, -6.483, 13.709], [-4.012, -5.786, 14.819], [-4.888, -3.229, 14.79], [-0.623, -0.702, 14.784], [-3.113, 0.04, 15.997], [-6.488, -5.075, 16.093], [-2.224, -2.553, 16.026], [-4.739, -1.816, 17.185], [-3.071, -6.916, 17.162], [-3.932, -4.37, 17.174]]}}], "run_times": ["structure search with the learned potential PET-MAD, 2 runs (129 to 135 atoms): 890 to 1,122 s each on 16 vCPUs (AMD EPYC).", "r²SCAN relaxation in our DFT code (135 atoms): 147 s on 16 vCPUs (Intel Xeon).", "r²SCAN single point in our DFT code (135 atoms): 305 s on 16 vCPUs (AMD EPYC)."]}